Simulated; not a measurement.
{"formula": "Fe7SnN2", "space_group": "P4/mmm", "property": "magnetic ground state among collinear orders", "method": {"name": "r²SCAN", "program": "dft", "known_error": "On metals of V to Ni other than oxides and halides in our tests, it told rightly whether a magnet has a net moment or is an antiferromagnet in 82 of 96, made strong magnets' net moments 14% too large on average, and gave moments to 13 of 22 that have no magnetic order. Its competing phases and elements may have used any of our builds. Put on one zero, their energies agreed within 0.13 meV per atom in nine of ten, but about one magnetic run in fifty ended in another state."}, "notes": ["The moments are spins alone, and a site's is that within a sphere whose radius is about 0.4 of its atom's shortest bond.", "A label such as Fe1 counts that element's sites, in the structure's order.", "The values with spin–orbit coupling rest on a further run, with no atom moved and the spins started along c. All the others leave it out.", "Moments that are too large can reverse the polarisation's sign, as they do in iron.", "In our tests r²SCAN made most magnetic metals' net moments too large, a few by over half. A weak moment can be several times too large, and even a large one may not be real."], "caution": "Some of these results are doubtful; see the notes after them.", "structure": {"cell": {"a": 3.87, "c": 7.703}, "sites": [["Fe", "1a", 0, 0, 0], ["Fe", "1b", 0, 0, 0.5], ["Fe", "1c", 0.5, 0.5, 0], ["Fe", "4i", 0, 0.5, 0.2364], ["Sn", "1d", 0.5, 0.5, 0.5], ["N", "2g", 0, 0, 0.2478]], "relaxed_in": "r²SCAN", "starting_structure": "a calculated one, made by putting other elements into a structure from the Materials Project or the Crystallography Open Database and relaxing it with the learned potential PET-OMat"}, "values": {"magnetic_order": "ferromagnetic", "kind_of_order_is_decided_in_this_method": true, "net_moment_μB_per_formula_unit": 17.92, "magnetisation_T": 1.81, "site_moments_μB": {"Fe1": 2.51, "Fe2": 2.13, "Fe3": 3.13, "Fe4": 2.45, "Sn": -0.06, "N": 0.06}, "spin_polarisation_at_fermi_level_percent": -71, "with_spin_orbit": {"sizes_of_spin_moments_μB": {"Fe": {"from": 2.11, "to": 3.12}}, "net_spin_moment_μB_per_formula_unit": 17.88}, "without_it_on_the_same_k_points": {"sizes_of_spin_moments_μB": {"Fe": {"from": 2.11, "to": 3.13}}, "net_spin_moment_μB_per_formula_unit": 17.89}, "list_of_orders": [{"order": "parallel spins", "energy_meV_per_magnetic_atom": 0}, {"order": "spins opposed in none of the Fe1–Fe4 pairs at 2.66 Å, all of the Fe2–Fe4 pairs at 2.80 Å, all of the Fe1–Fe2 pairs at 3.85 Å and none of the bridged Fe4–Fe4 pairs at 3.87 Å", "energy_meV_per_magnetic_atom": 30}, {"order": "spins opposed in none of the Fe1–Fe4 pairs at 2.66 Å, half of the Fe2–Fe4 pairs at 2.80 Å, half of the Fe1–Fe2 pairs at 3.85 Å and none of the bridged Fe4–Fe4 pairs at 3.87 Å", "energy_meV_per_magnetic_atom": 35}, {"order": "spins opposed in half of the Fe1–Fe4 pairs at 2.66 Å, half of the Fe2–Fe4 pairs at 2.80 Å, all of the Fe1–Fe2 pairs at 3.85 Å and all of the bridged Fe4–Fe4 pairs at 3.87 Å", "energy_meV_per_magnetic_atom": 114}]}, "ground_state": {"method": "r²SCAN", "program": "dft", "energy_above_hull_meV_per_atom": 94}, "notes_on_the_results": {"notes": ["By their coarse meshes of k-points, the list's energies can be several meV off.", "The polarisation is averaged over about 0.1 eV, and is negative since it favours the minority spin.", "The search of magnetic orders also led to another form, with space group P4/mmm and 11.73 Å³ per atom, which is 5 meV per atom lower. That form is ferromagnetic, with moments of up to 3.01 μB within atomic spheres.", "The pairs that N bridges at over 140° are Fe–N–Fe at 3.85 Å (180°) and 3.87 Å (175°).", "This is the lowest state, but for one that is told of below, found from 26 collinear starts. The list's distances and energies, per Fe, are from rougher runs with fewer k-points, on the structure relaxed from parallel spins. With the two compared states relaxed and with the full k-points, the best other state lies 13.7 meV per Fe higher. The list leaves out further states, from +52 up.", "The best other state, which lay at +30 meV per Fe in the rougher runs, has relaxed into a structure that differs from the ground state's by a strain of up to 1.7% and shifts of up to 0.15 Å. A start with parallel spins that is relaxed from there ends in another form, 5 meV per atom below the one whose results are given here. So the difference between the orders holds a change of structure, and isn't only a coupling of the spins."]}}